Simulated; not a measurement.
{"property": "XPS core-level shifts at a defect", "host": "crystalline InGaZnO₄, with Ga and Zn ordered in rows", "formula": "InGaZnO4", "space_group": "P2/m", "defect": "Al on a site of Ga next to Si on a site of Ga", "symbol": "Al_Ga–Si_Ga(+1)", "charge": 1, "series": ["Core-level shifts of Al in crystalline InGaZnO₄, with Ga and Zn ordered in rows", "Core-level shifts of Si in crystalline InGaZnO₄, with Ga and Zn ordered in rows", "Core-level shifts of the host's atoms around a guest on a site of Ga next to Si on a site of Ga in crystalline InGaZnO₄, with Ga and Zn ordered in rows"], "method": "Every value is calculated by DFT, and not measured, in the plane-wave PAW program VASP 6.6.1. The cell has 168 sites, on a lattice from r²SCAN in our DFT code, with one mean-value k-point, a cutoff of 410 eV, a finer grid for the density than usual and the PAW files Al_GW, Ga_d_GW, In_d, O, Si_GW and Zn. The start is the lowest state of this charge in an earlier search of many sites, shapes and spins, in r²SCAN and HSE06. Its relaxation is in the meta-GGA r²SCAN, as a closed shell. That state's bonds, charges and core levels are used to choose at most three atoms, within 5.5 Å of the defect. On that structure, r²SCAN, the screened hybrid HSE06 and the GGA PBEsol give each one's binding energy as the difference of two total energies (ΔSCF), without and with a whole core hole. Its electron leaves the cell, the valence electrons relax, and the atoms and the other core electrons are held. The hole has no spin, and there is no spin–orbit coupling. Such an energy holds a constant of the PAW file, so only its shift is given, from a reference in the same supercell. Our own code aligns each cell with the perfect one by its far atoms' core levels, and takes out the potential of a charged defect's images, as Kumagai and Oba's point charges (Phys. Rev. B 89, 195205) in the crystal's calculated static permittivity. Bader charges are from critic2, with the smooth valence density summed in the whole density's basins, so they can differ from all-electron ones. The warm-ups start from neutral atoms' density, which in a charged cell draws a harmless warning from VASP's mixer (BRMIX).", "definitions": "A positive shift is to a higher binding energy. It's that between two peaks of one sample, with one Fermi level, in the limit of few defects. A defect that moves the Fermi level also moves all the peaks together, which isn't counted. A charged defect's own potential is counted, with no screening by free carriers or by a nearby defect of the other sign. The initial-state part is from the Kohn–Sham core level in the ground state, and the screening part is the rest, which is negative where the electrons screen the hole better than at the reference. The final state is the one that an SCF with a closed shell reached, and there are no satellites, widths or intensities. Few atoms lie beside a dilute defect, so a shift doesn't show that its peak could be seen. A small v is a vacancy.", "lab_check": "This method missed its lab check, whose mark was a mean miss of 25%. On 36 shifts of a host's atom with one or two known bonds changed, r²SCAN's mean miss was 0.63 eV, or 56% of the measured shifts' mean size (59% in HSE06 and 52% in PBEsol). Of the 34 that were measured at 0.3 eV or more, it gave 33 the right sign and 1 almost no shift, but it gave the smaller shift of Si–H in silicon the wrong sign. All are lines of O, C, Si, Ge or As, so no metal's line was checked, and none was measured at a lone defect in a bulk crystal. They are of the same bond at a surface, at an interface or in a film, where its strain, screening and charge differ. Our shift was too large in 13 of the 14 where our defect was charged (mostly O–H), and too small in 15 of the 22 where it was neutral. On 6 shifts between two forms of a guest, mostly in heavily doped or implanted samples, r²SCAN's mean miss was 2.55 eV (89%), with every sign right. Most of that miss is from two shifts in SiO₂ between forms of opposite charge, which it made about 2.5 times too large.", "known_error": "In our tests in r²SCAN, a cell about twice as large moved 35 shifts at 16 charged defects by a mean 0.02 eV (1.5% of their mean size) and at most 0.08, and 12 shifts at 6 neutral ones by a mean 0.04 eV (6%) and at most 0.15, at a deep defect in silicon. A cutoff of 600 eV with harder PAW files for the light elements moved 20 shifts by a mean 0.01 eV (0.7%). Like atoms' core levels in the perfect cells differ by up to 0.04 eV, and mostly by under 0.01, so a shift of under 0.1 eV means little. Searching 61 defects again, with three times the random moves, found a lower state at 7 of their 183 stable charges (4%).", "notes": ["In our tests on a few gas molecules, the frozen core of this PAW file for Al put two Al 2p shifts a mean 0.15 eV (12%) off all-electron ΔSCF's in PySCF.", "In our tests on a few gas molecules, the frozen core of this PAW file for Si made Si 2p shifts about 10% larger than all-electron ΔSCF's in PySCF with bonds to F or Cl, and about 20% with bonds to O."], "lines": [{"line": "Al 2p", "atom": "Al1", "which": "the defect's own Al", "neighbours_in_r²SCAN": "4 O at 1.74 to 1.80 Å", "Bader_charge_in_r²SCAN_e": 2.49, "against": "the line of Al_Ga(0) in the same crystal", "shift_eV": {"r²SCAN": 0.03, "HSE06": 0.04, "PBEsol": 0.06}, "agreement_between_methods": "The three methods agree that it's within 0.1 eV of zero. They span 0.03 eV.", "parts_in_r²SCAN_eV": {"initial_state": -0.03, "screening": 0.06}, "alignment_and_images_included_in_r²SCAN_eV": 0.27, "reference_sites_in_r²SCAN": [{"neighbours": "5 O at 1.80 to 2.08 Å", "Bader_charge_e": 2.5}]}, {"line": "Si 2p", "atom": "Si2", "which": "the defect's own Si", "neighbours_in_r²SCAN": "4 O at 1.63 to 1.67 Å", "Bader_charge_in_r²SCAN_e": 3.2, "against": "the line of Si_Ga(+1) in the same crystal", "shift_eV": {"r²SCAN": -0.03, "HSE06": -0.03, "PBEsol": -0.02}, "agreement_between_methods": "The three methods agree that it's within 0.1 eV of zero. They span 0.01 eV.", "parts_in_r²SCAN_eV": {"initial_state": -0.04, "screening": 0.01}, "alignment_and_images_included_in_r²SCAN_eV": -0.02, "reference_sites_in_r²SCAN": [{"neighbours": "4 O at 1.64 to 1.67 Å", "Bader_charge_e": 3.2}]}, {"line": "O 1s", "atom": "O3", "which": "the O whose bonds the defect changes most, or one of several such, which is on or near a site of its own, 1.6 Å from the nearest part of the defect", "neighbours_in_r²SCAN": "1 Si at 1.63 Å and 2 Zn at 2.02 to 2.03 Å", "Bader_charge_in_r²SCAN_e": -1.52, "against": "the line of O on the same kind of site in the perfect crystal", "shift_eV": {"r²SCAN": 0.91, "HSE06": 0.91, "PBEsol": 0.82}, "shift_from_the_mean_line_of_all_its_sites_eV": {"r²SCAN": 0.98, "HSE06": 0.97, "PBEsol": 0.92}, "agreement_between_methods": "The three methods agree on the sign. They span 0.09 eV, or 10% of their mean size.", "parts_in_r²SCAN_eV": {"initial_state": 0.45, "screening": 0.46}, "alignment_and_images_included_in_r²SCAN_eV": 0.26, "reference_sites_in_r²SCAN": [{"is_this_atom's": true, "share": 0.25, "neighbours": "2 Ga at 1.88 to 2.15 Å and 2 Zn at 1.97 to 1.98 Å", "Bader_charge_e": -1.3, "shift_from_the_mean_eV": 0.07}, {"share": 0.25, "neighbours": "2 Ga at 1.89 to 1.90 Å and 2 Zn at 1.99 to 2.34 Å", "Bader_charge_e": -1.3, "shift_from_the_mean_eV": 0.27}, {"share": 0.25, "neighbours": "1 Zn at 1.98 Å and 3 In at 2.15 to 2.17 Å", "Bader_charge_e": -1.28, "shift_from_the_mean_eV": -0.24}, {"share": 0.25, "neighbours": "1 Ga at 1.94 Å and 3 In at 2.21 to 2.23 Å", "Bader_charge_e": -1.3, "shift_from_the_mean_eV": -0.1}]}], "structure_in_r²SCAN": {"shape": "One Al lies on a 5-fold site of Ga, with 4 O at 1.74 to 1.80 Å. One Si lies 0.31 Å from a 5-fold site of Ga, with 4 O at 1.63 to 1.67 Å. Those two atoms are 3.52 Å apart.", "largest_force_eV_per_Å": 0.03, "triplet_above_the_closed_shell_at_this_structure_and_k_point_eV": 2.6, "nearest_and_most_shifted_atoms": {"columns": "atom, x, y and z (Å from the defect's middle), Bader charge (e), and initial-state shift (eV; Al 2p, Ga 2p, O 1s, Si 2p and Zn 2p) from its own site in the perfect crystal, or for one of the defect's own atoms from its reference", "rows": ["Al1 -0.798 -0.460 1.497 +2.49 -0.03", "Si2 0.799 0.460 -1.497 +3.20 -0.04", "O3 -0.576 -0.333 -1.116 -1.52 +0.45", "O4 2.181 -0.360 -1.069 -1.49 +0.75", "O5 0.776 2.069 -1.071 -1.49 +0.75", "O6 0.839 0.484 -3.167 -1.49 +0.70", "O7 0.693 0.398 1.214 -1.45 -0.44", "O8 -0.865 -0.498 3.292 -1.43 +0.10", "O9 -0.778 -2.201 1.046 -1.44 +0.24", "O10 -2.299 0.423 1.036 -1.44 +0.26", "Zn11 0.849 2.308 1.433 +1.33 +0.24", "Zn12 2.431 -0.415 1.433 +1.33 +0.26", "Ga13 -2.423 2.333 1.251 +1.92 +0.38", "Ga14 0.815 -3.263 1.253 +1.93 +0.38", "Zn15 -0.844 -2.332 -1.289 +1.34 +0.44", "Zn16 -2.445 0.431 -1.286 +1.35 +0.44", "Ga17 2.409 -2.347 -1.186 +1.93 +0.54", "Ga18 -0.830 3.261 -1.183 +1.93 +0.54", "Zn19 2.478 3.298 -1.248 +1.34 +0.48", "Zn20 4.106 0.496 -1.246 +1.34 +0.50", "O21 2.429 -2.315 0.898 -1.29 +0.48"]}, "references": {"Al_Ga(0)": "One Al lies on a 5-fold site of Ga, with 5 O at 1.80 to 2.08 Å.", "Si_Ga(+1)": "One Si lies 0.30 Å from a 5-fold site of Ga, with 4 O at 1.64 to 1.67 Å."}, "primitive_cell_Å": ["6.6346 0.0248 0.0275", "-1.6479 2.8543 0.0000", "1.6985 0.9806 8.6074"], "supercell_matrix": [[-2, -3, 1], [0, 3, -1], [-1, -3, -1]], "nearest_image_Å": 13.2}, "run_times": ["r²SCAN relaxation in VASP, with core levels and a triplet's single point, 3 runs (168 atoms): 1,553 to 3,347 s each on 16 vCPUs (AMD EPYC, Intel Xeon).", "r²SCAN relaxation of the perfect cell in VASP, with core levels (168 atoms): 1,183 s on 16 vCPUs (AMD EPYC).", "r²SCAN single point in VASP, and its Bader charges in critic2, 4 runs (168 atoms): 760 to 1,275 s each on 16 vCPUs (AMD EPYC).", "r²SCAN single points without a core hole and with each, in VASP, from a semilocal warm-up, 4 runs (168 atoms): 2,365 to 2,516 s each on 16 vCPUs (AMD EPYC).", "HSE06 single point without a core hole, in VASP, from a semilocal warm-up, 4 runs (168 atoms): 2,686 to 4,202 s each on 16 vCPUs (AMD EPYC, Intel Xeon).", "HSE06 single point with a core hole, in VASP, from a semilocal warm-up, 9 runs (168 atoms): 2,555 to 3,979 s each on 16 vCPUs (AMD EPYC, Intel Xeon).", "PBEsol single points without a core hole and with each, in VASP, from a semilocal warm-up, 4 runs (168 atoms): 954 to 3,202 s each on 16 vCPUs (AMD EPYC).", "PBEsol single point without a core hole, in VASP, from a semilocal warm-up (168 atoms): 293 s on 16 vCPUs (AMD EPYC)."]}